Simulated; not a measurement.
{"formula": "PtZn3", "space_group": "I4/mmm", "property": "relaxed structure and formation energy", "method": {"name": "r²SCAN", "program": "our DFT code", "known_error": "On alloys and other crystals with few anions or none in our tests, it missed measured formation enthalpies by 0.05 eV per atom and volumes by 1.5% on average. Its competing phases and elements may have used any of our builds. Put on one zero, their energies agreed within 0.13 meV per atom in nine of ten, but about one magnetic run in fifty ended in another state."}, "notes": ["A learned potential took the relaxation's first steps, and DFT finished it. No distortion of lower symmetry was looked for, except any that an order of spins or orbitals brings, so the crystal may be unstable against one.", "The values with spin–orbit coupling rest on a further run, with no atom moved. All the others leave it out. In our tests on six compounds, our DFT code and VASP differed by 0.01 eV per atom on average in the coupling's effect on the formation energy.", "The hull is built from a list of measured and predicted phases of these elements, in the same method. Most of those were relaxed by a learned potential and then loosely by DFT, which in a few left the potential's cell as it was.", "In our tests the cohesive energies of 22 transition metals missed by 0.4 eV per atom on average, and a compound carries its elements' errors in proportion.", "The states at the Fermi level are averaged over about 0.1 eV.", "A label such as Zn1 counts that element's sites, in the structure's order.", "The formation energy is relative to fcc Pt and hcp Zn.", "The relaxed crystal is itself among the listed phases, one from the Materials Project."], "caution": "Some of these results are doubtful; see the notes after them.", "values": {"formation_energy_eV_per_atom": -0.441, "energy_above_hull_meV_per_atom": 0, "cohesive_energy_eV_per_atom": 2.96, "band_gap_eV": 0.0, "states_at_fermi_level_per_eV_per_atom": 0.21, "unenhanced_sommerfeld_coefficient_mJ_per_K2_per_mol_of_atoms": 0.51, "density_g_per_cm3": 11.66, "volume_Å3_per_atom": 13.93, "magnetic_order": "none", "formation_energy_with_spin_orbit_eV_per_atom": -0.426, "band_gap_with_spin_orbit_eV": 0.0, "states_at_fermi_level_with_spin_orbit_per_eV_per_atom": 0.21, "dimensions_of_bonding": 3, "is_polar": false, "nearest_neighbours_Å": {"Pt–Zn": 2.64, "Zn–Zn": 2.64}, "neighbours": {"Pt": "12 Zn (4 at 2.64 and 8 at 2.73 Å) [cuboctahedron]", "Zn1": "4 Pt at 2.64 Å and 8 Zn at 2.73 Å [cuboctahedron]", "Zn2": "8 Zn (4 at 2.64 and 4 at 2.73 Å) and 4 Pt at 2.73 Å [cuboctahedron]"}, "shortest_distances_of_other_pairs_Å": {"Pt–Pt": 3.74}, "lowest_mixture_of_other_formulas": [{"formula": "Pt3Zn10", "space_group": "Cm", "share_of_atoms": 0.542, "formation_energy_eV_per_atom": -0.406, "structure_is_by_analogy": true}, {"formula": "Pt3Zn8", "space_group": "C2/m", "share_of_atoms": 0.458, "formation_energy_eV_per_atom": -0.456, "structure_is_from": "Alexandria"}], "energy_above_that_mixture_meV_per_atom": -12}, "structure": {"cell": {"a": 3.74, "c": 7.966}, "sites": [["Pt", "2a", 0, 0, 0], ["Zn", "2b", 0, 0, 0.5], ["Zn", "4d", 0, 0.5, 0.25]], "relaxed_in": "r²SCAN", "before_relaxation": {"source": "a calculated one from the Materials Project", "space_group": "I4/mmm", "cell": {"a": 3.743, "c": 7.975}, "sites": [["Pt", "2a", 0, 0, 0], ["Zn", "2b", 0, 0, 0.5], ["Zn", "4d", 0, 0.5, 0.25]]}}, "notes_on_the_results": {"notes": ["Learned potentials relaxed some other structures of this formula and put them higher, and DFT didn't calculate them, so one may still be lower. The nearest is in space group P6_3/mmc, and is estimated to lie about 25 meV per atom higher.", "No lower state came from starting with parallel spins."]}, "run_times": {"relaxation_and_ground_state": ["The learned potential PET-MAD, first guess at the structure, which DFT may not use (4 atoms): 12 s on 4 vCPUs (AMD EPYC).", "Our DFT code, r²SCAN single point, 4 runs (4 atoms): from 7 s (600 k-points, light settings) to 11 s (600 k-points, spin-polarised, light settings) on 4 vCPUs (Intel Xeon), summing to 38 s.", "Our DFT code, r²SCAN relaxation (4 atoms, 800 k-points, 6 steps): 16 s on 4 vCPUs (Intel Xeon).", "Our DFT code, r²SCAN relaxation (4 atoms, 3,888 k-points, 6 steps): 12 s on 16 vCPUs (Intel Xeon).", "Our DFT code, r²SCAN single point with band energies (4 atoms, 864 k-points, bands at 336 k-points): 18 s on 4 vCPUs (Intel Xeon).", "Our DFT code, r²SCAN single point with density of states (4 atoms, 15×15×15 k-mesh): 23 s on 4 vCPUs (Intel Xeon).", "Our DFT code, r²SCAN+SOC single point with density of states (4 atoms, 15×15×15 k-mesh): 18 s on 16 vCPUs (Intel Xeon).", "Together these used 15 vCPU-minutes."]}}